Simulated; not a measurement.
{"formula": "Ba2CaMnFe2F14", "space_group": "C2/c", "property": "Bader charges", "method": {"name": "r²SCAN+U (U = 1.7 eV on Mn and 2.5 eV on Fe), with Bader's analysis of the density", "program": "our DFT code", "known_error": "In our tests on over 100 crystals, our DFT code's and VASP's mean charges of an element differed by 0.01 e in the median, and by about 0.3 e at most, in perchlorates, where our DFT code's match a calculation with all the electrons."}, "notes": ["A Bader charge is not an oxidation state: in a salt it's usually smaller, and in an alloy it also counts how the atoms share the space.", "Our own script averages the atoms' charges, and gives any maximum of the density on a bond between two like atoms of a non-metal or metalloid to those atoms.", "The remaining notes are on the crystal's structure and ground state.", "In our tests on five chlorides and bromides, the gap in r²SCAN with a U was up to 1.5 eV too narrow. We have tested no fluoride, whose gap may be several eV too narrow.", "r²SCAN+U can choose the wrong magnetic order, or give one to a crystal that really has none."], "caution": "The crystal's structure or ground state is in some doubt; see the notes after the results.", "values": {"mean_charges_e": {"Ba": 1.77, "Ca": 1.7, "Mn": 1.68, "Fe": 2.12, "F": -0.8}, "mean_basin_volumes_Å3": {"Ba": 23.6, "Ca": 11.3, "Mn": 9.8, "Fe": 7.2, "F": 13.9}}, "structure": {"cell": {"a": 13.727, "b": 5.388, "c": 14.984, "beta": 91.39}, "sites": [["Ba", "8f", 0.1921, 0.4522, 0.1221], ["Ca", "4e", 0, 0.9428, 0.25], ["Mn", "4a", 0, 0, 0], ["Fe", "8f", 0.1192, 0.4947, 0.3761], ["F", "8f", 0.0106, 0.4029, 0.6565], ["F", "8f", 0.0557, 0.0957, 0.1226], ["F", "8f", 0.085, 0.3223, 0.4839], ["F", "8f", 0.126, 0.2161, 0.2966], ["F", "8f", 0.1279, 0.2014, 0.9517], ["F", "8f", 0.161, 0.2869, 0.7778], ["F", "8f", 0.2528, 0.4436, 0.4108]], "relaxed_in": "r²SCAN+U (U = 1.7 eV on Mn and 2.5 eV on Fe)", "starting_structure": "a calculated one from the Materials Project"}, "ground_state": {"method": "r²SCAN+U", "program": "our DFT code", "energy_above_hull_meV_per_atom": 0, "magnetic_order": "ferrimagnetic", "kind_of_order_is_decided_in_this_method": false}, "notes_on_the_results": {"notes": ["The remaining notes are on the crystal's structure and ground state.", "The magnetic order is undecided, since the lowest states are too close to rank with confidence."]}, "run_times": {"this_property": ["Our DFT code, r²SCAN+U single point with Bader charges (40 atoms, 80 k-points, spin-polarised): 1.8 min on 16 vCPUs (Intel Xeon)."]}}